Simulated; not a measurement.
{"material": "amorphous Ge₁₇Si₁₄Se₅₇Te₁₂", "nominal_atomic_percent": {"Ge": 17.0, "Se": 57.0, "Si": 14.0, "Te": 12.0}, "how_its_cells_were_made": "A learned potential (a NEP) cooled 6 melts of about 100 atoms (starting temperature 1200 K) at 0.7 K/ps, under 0.3 GPa, and another, PET-MAD, annealed them. VASP, in r²SCAN+rVV10 without spin, then relaxed each glass's atoms and volume at 0 K. The melts were cooled under a load, which was chosen to bring six trial glasses near their measured densities. So fast a quench leaves more disorder than a real glass has, and the composition may really crystallise or unmix.", "cell": "Number 3 of 6. One cell's values scatter about the glass's.", "atoms_in_the_cell": {"Ge": 17, "Se": 57, "Si": 14, "Te": 12}, "structure": {"method": "A learned potential's quench, last relaxed in r²SCAN+rVV10 by our DFT code.", "cubic_cell_side_angstrom": 14.752, "positions_angstrom": {"Ge": [[6.47, 1.71, 0.85], [13.63, 0.73, 8.13], [1.91, 6.53, 10.61], [13.85, 14.63, 14.13], [1.8, 13.6, 12.34], [0.18, 8.94, 10.6], [2.89, 12.46, 10.33], [10.51, 6.02, 7.7], [11.41, 2.52, 13.29], [11.41, 12.91, 11.67], [12.26, 3.56, 5.81], [9.83, 8.62, 14.52], [12.78, 3.51, 10.63], [7.53, 7.14, 12.3], [6.25, 13.11, 6.57], [5.25, 5.71, 10.79], [8.42, 12.37, 13.04]], "Se": [[11.31, 12.09, 9.37], [12.15, 2.27, 3.84], [3.33, 10.52, 7.05], [0.08, 12.41, 8.02], [7.62, 7.77, 14.57], [4.47, 10.76, 3.36], [2.56, 8.82, 10.37], [13.2, 13.72, 3.19], [1.88, 5.37, 0.53], [14.7, 6.92, 11.85], [7.44, 12.95, 0.33], [6.9, 10.8, 6.41], [5.56, 8.02, 11.31], [1.27, 12.31, 4.43], [0.18, 0.95, 6.04], [9.22, 14.06, 11.58], [14.27, 11.02, 11.46], [9.98, 11.62, 3.87], [12.6, 5.63, 9.26], [11.67, 0.61, 14.68], [12.93, 10.45, 5.29], [13.34, 3.9, 12.9], [14.39, 4.62, 5.97], [0.1, 2.89, 9.53], [3.21, 4.93, 11.72], [4.97, 7.69, 5.52], [1.33, 7.07, 3.57], [7.16, 4.97, 3.85], [14.29, 8.44, 0.6], [8.19, 14.36, 6.09], [10.76, 5.36, 5.47], [8.85, 2.04, 1.26], [11.33, 7.03, 13.49], [1.43, 9.26, 6.49], [9.12, 4.82, 9.17], [1.57, 6.09, 8.28], [4.74, 7.1, 1.79], [7.55, 8.71, 3.43], [14.32, 14.51, 11.81], [11.62, 14.02, 6.27], [4.28, 13.79, 5.47], [10.73, 8.38, 1.97], [3.49, 4.16, 3.85], [2.68, 0.1, 9.48], [13.05, 5.37, 1.8], [5.34, 5.42, 8.45], [6.09, 13.46, 8.92], [6.93, 11.1, 11.63], [5.51, 3.9, 0.59], [9.39, 7.95, 11.05], [13.42, 8.93, 8.76], [11.66, 2.28, 7.66], [4.78, 1.92, 7.03], [11.04, 1.96, 10.95], [7.03, 4.8, 12.05], [5.71, 2.09, 10.43], [5.92, 1.49, 3.21]], "Si": [[2.95, 5.89, 2.49], [14.53, 4.76, 8.19], [6.09, 6.96, 3.65], [5.51, 3.69, 2.86], [5.89, 9.64, 4.72], [13.37, 11.16, 9.33], [0.27, 6.55, 1.63], [5.98, 3.24, 8.46], [0.21, 11.15, 6.1], [13.05, 0.46, 4.9], [3.37, 11.74, 5.1], [11.96, 12.45, 4.64], [12.33, 7.29, 0.79], [4.77, 0.6, 8.92]], "Te": [[13.84, 12.14, 0.15], [10.15, 8.58, 7.44], [1.8, 12.19, 14.63], [7.94, 8.63, 9.02], [0.94, 1.34, 0.52], [9.64, 3.95, 14.57], [2.73, 1.24, 13.16], [8.31, 2.98, 7.6], [10.61, 11.01, 13.68], [5.46, 14.46, 14.18], [4.6, 11.68, 12.48], [8.6, 13.77, 3.67]]}}, "density": {"method": "The volume that VASP's r²SCAN+rVV10 gave after the learned potential's quench.", "known_error": "It was about 4% under the measured density in 32 chalcogenide glasses and films.", "g_per_cm3": 3.96}, "thermal_conductivity": {"method": "Calculated by the harmonic theory of Allen and Feldman, in r²SCAN+rVV10 without spin, by our plane-wave PAW DFT code. That relaxed the cell's atoms again at its volume, to 0.003 eV/Å, and found its force constants by perturbation theory, at 300 eV and Γ. They were interpolated to 4×4×4 wavevectors, with the long-ranged forces of the Born charges. A mode's diffusivity sums its couplings to the others by the heat flux, and we gave that sum's delta function a Gaussian's standard deviation of 0.41 meV, which is four spacings of the lower half of the modes. The modes have Bose–Einstein statistics, and the structure is frozen at every temperature. Anharmonicity, the long free paths of sound waves, any electrons' heat and a film's interfaces are left out.", "known_error": "It usually reads low, and it failed its check on changes. For about 35 chalcogenide glasses and films at room temperature, it gave a median of about 0.75 of the measured value, and 0.6 to 1.15 for eight in ten. Most bulk selenides read about 0.7, as did Ge₂Sb₂Te₅, the best-measured film, while one laboratory's films and two Te-rich glasses mostly read high. It followed the changes among bulk Ge–Ga–Se glasses, but among like tellurides it did worse than assuming none. Other temperatures are unchecked, and many such glasses soften or crystallise below 600 K.", "at_300_k_w_per_m_k": 0.128, "along_x_y_and_z_at_300_k_w_per_m_k": [0.166, 0.137, 0.0814], "by_temperature_w_per_m_k": {"100 K": 0.115, "150 K": 0.122, "200 K": 0.125, "250 K": 0.127, "300 K": 0.128, "400 K": 0.129, "500 K": 0.13, "600 K": 0.13}}, "dielectric_response": {"method": "Perturbation theory in r²SCAN+rVV10 by our DFT code, on one shifted k-point, with the ions' part from the harmonic modes at Γ. One soft mode can dominate that part in a cell.", "known_error": "These weren't checked against measurements, and defect levels in a quenched cell's gap can inflate them. In 99 chalcogenide cells the electronic constant was a median 6% above that of a method in VASP, and the static one 9%. In this cell, the program warned that the k-points may be too few for this response.", "electronic_dielectric_constant": 6.38, "static_dielectric_constant": 9.05, "mean_born_charges_e": {"Ge": 2.15, "Se": -1.19, "Si": 2.32, "Te": -0.07}}, "run_times": ["r²SCAN+rVV10 relaxation, perturbation theory with a field and Allen–Feldman sums in our DFT code (100 atoms): 1,088 s on 16 vCPUs (AMD EPYC)."]}